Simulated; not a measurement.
{"formula": "Sr8Bi5Se", "space_group": "I-4", "property": "orbital make-up of the electronic states", "method": {"name": "r²SCAN+rVV10, with Löwdin's projections of the states", "program": "our DFT code", "known_error": "In our tests on 61 crystals, our DFT code and VASP agreed within 0.05 eV on a centre and 1 point on a share nine times in ten, but another choice of orbitals often changes a share by 10 to 60% of itself, and typically moves a centre by 0.1 eV, or by 0.3 for an early metal's d and 0.7 for a metal's p."}, "notes": ["Our DFT code projects the states on free atoms' orbitals, made orthogonal by Löwdin's method, and our own script averages over energy, so counts and shares are approximate.", "A shell's centre is the mean energy of the middle 80% of its filled states, over all its element's atoms, and its marks are the means around their 10% and 90% points. Its count includes its share of the bonds, so a formally empty shell has one too.", "Energies are from the Fermi level, and states are counted down to −17 eV. A shell may have gaps between its marks, so its centre is a mean and needn't be a level. Weight in a distant band can pull a mark far out, and the centre too.", "Densities of states are of both spins, and are converged to about 5%, except beside narrow peaks and in dips. Those at the Fermi level are averaged over about 0.1 eV, so beside a steep edge they take in its tail.", "The rest of the states lies in shells that aren't named, such as most elements' outer s, or in no orbital, as between the atoms. Most metals' empty p shells aren't projected on, so their neighbours' counts and shares take in part of that weight.", "The empty d shell of Sr is projected on for the shares, and not for the counts.", "The d shell of Sr is wide enough to take in part of the neighbours' states, so its weight at the Fermi level can be too high.", "These states are calculated without spin–orbit coupling, which would split Bi 6p and Se 4p."], "caution": "The crystal's structure or ground state is in some doubt; see the notes after the results.", "structure": {"cell": {"a": 9.967, "c": 10.075}, "sites": [["Sr", "8g", 0.0674, 0.1875, 0.2994], ["Sr", "8g", 0.0755, 0.3232, 0.9442], ["Bi", "2a", 0, 0, 0], ["Bi", "8g", 0.1261, 0.2511, 0.6221], ["Se", "2c", 0, 0.5, 0.25]], "relaxed_in": "r²SCAN+rVV10", "starting_structure": "a calculated one from the Alexandria database"}, "values": {"filled_shells": {"Bi 6s": {"electrons_per_atom": 1.8, "centre_eV": -9.68, "lower_mark_eV": -9.9, "upper_mark_eV": -9.5}, "Bi 6p": {"electrons_per_atom": 4.8, "centre_eV": -1.06, "lower_mark_eV": -2.1, "upper_mark_eV": -0.2}, "Se 4p": {"electrons_per_atom": 5.4, "centre_eV": -2.72, "lower_mark_eV": -3.0, "upper_mark_eV": -1.5}}, "states_at_the_fermi_level_per_eV_per_atom": 0.51, "mean_states_per_eV_per_atom_in_ranges_from_the_fermi_level": {"−1.5 to 0 eV": 0.98, "−0.3 to 0 eV": 0.74, "0 to 0.3 eV": 0.23, "0 to 1.5 eV": 0.048}, "shares_at_the_fermi_level_percent": {"Bi 6p": 70, "Sr 4d": 26, "Se 4p": 1, "the rest": 3}, "states_at_the_fermi_level_per_eV_per_atom_of_its_element": {"Sr 4d": 0.23, "Bi 6s": 0.004, "Bi 6p": 1.01, "Se 4p": 0.063}}, "ground_state": {"method": "r²SCAN+rVV10", "program": "our DFT code", "energy_above_hull_meV_per_atom": 24, "magnetic_order": "none"}, "notes_on_the_results": {"notes": ["Within 1.5 eV of the Fermi level the density of states, per eV and atom and averaged over about 0.1 eV, is highest (1.22) at −0.85 eV. It stays above half of that from −2.28 to −0.03 eV, which reaches beyond those 1.5 eV. Unaveraged, it is under 0.002, as in a gap or a very light band, from about +0.43 to +1.68 eV.", "The remaining notes are on the crystal's structure and ground state.", "The ground state's Fermi level lies about 0.4 eV below a gap of about 1.2 eV, with 1 hole between them for every 14 atoms.", "Spin–orbit coupling takes the ground state's density of states at the Fermi level from 0.51 to 0.33 per eV per atom. So large a change may come from a sharp peak, and is then unreliable."]}, "run_times": {"this_property": ["Our DFT code, r²SCAN+rVV10 single point with density of states, 2 runs (14 atoms, 5×5×5 k-mesh, 10×10×10 k-mesh for the density of states): 2.1 to 2.5 min each on 16 vCPUs (AMD EPYC).", "Of these, the runs added for the analysis of the shells (methods run: r²SCAN+rVV10) used 40 vCPU-minutes.", "Of these, the runs added for the analysis of the Fermi level (methods run: r²SCAN+rVV10) used 34 vCPU-minutes.", "A calculation may also rest on runs that weren't added for it."]}}